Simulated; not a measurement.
{"formula": "VSb4O12", "space_group": "P1", "property": "magnetic ordering temperature, exchange couplings and magnons", "method": {"name": "r²SCAN+U (U = 1 eV on V) fit to collinear orders' energies, with a classical Monte Carlo", "program": "The DFT code and UppASD 6.0.2", "known_error": "On oxides and fluorides with a U it was mostly too low, and came within a quarter of the measured ordering temperature for 7 of 9 in our first test but only 1 of 11 in a second, where it gave 0.1 to 2 times the measured one, and it was far too high for a ferromagnetic iodide."}, "notes": ["These values belong to the calculated collinear order, which may well not be the real one, and another order would have others.", "The couplings are from the energies of collinear orders, with the relaxed crystal held. 14 runs were made, in cells of up to 34 atoms. The k-meshes have 24 to 36 points.", "The model leaves out anisotropy, which can hold a collinear order against a small gain.", "The Curie–Weiss temperature is much rougher than an ordering temperature, and can have the wrong sign where couplings compete.", "A coupling's neighbours are the number of such pairs that an atom of its first site has, on average.", "With the same couplings, quantum spins S would have mean-field and Curie–Weiss temperatures (S + 1)/S times as large as these classical ones.", "With a U the couplings and magnons may still be too strong. Classical spins order too low, which can hide that in the temperature.", "The values leave out spin–orbit coupling.", "The remaining notes are on the crystal's structure and ground state.", "r²SCAN+U can choose the wrong magnetic order, or give one to a crystal that really has none.", "A U can give moments to a compound with one d electron that really has none, as it does the metal SrVO₃, and VO₂, whose ions really pair."], "caution": "Some of these results are doubtful; see the notes after them.", "structure": {"cell": {"a": 5, "b": 5.42, "c": 7.556, "alpha": 94.93, "beta": 90.15, "gamma": 91}, "sites": [["V", "1a", -0.0016, 0.0001, 0.0013], ["Sb", "1a", 0.0132, 0.3968, 0.3084], ["Sb", "1a", 0.4985, 0.8635, 0.7654], ["Sb", "1a", 0.5151, 0.8715, 0.3021], ["Sb", "1a", 0.9983, 0.3925, 0.776], ["O", "1a", 0.1556, 0.3839, 0.5473], ["O", "1a", 0.1854, 0.7005, 0.8747], ["O", "1a", 0.1938, 0.0589, 0.2128], ["O", "1a", 0.2852, 0.1556, 0.8647], ["O", "1a", 0.3271, 0.5664, 0.2211], ["O", "1a", 0.3581, 0.8881, 0.536], ["O", "1a", 0.6663, 0.5452, 0.7264], ["O", "1a", 0.6708, 0.8675, 0.0295], ["O", "1a", 0.6985, 0.1901, 0.3491], ["O", "1a", 0.8333, 0.0511, 0.7535], ["O", "1a", 0.8348, 0.7036, 0.3583], ["O", "1a", 0.9076, 0.3363, 0.0389]], "relaxed_in": "r²SCAN+U (U = 1 eV on V)", "starting_structure": "a calculated one from the Materials Project"}, "values": {"curie_temperature_K": null, "mean_field_temperature_K": null, "curie_weiss_temperature_K": 3.9, "model_keeps_the_order": false, "magnon_bandwidth_meV": null, "mean_spins_with_what_they_induce_μB": {"V": 1.0}, "chief_couplings": [{"pair": "V–V", "distance_Å": 5.0, "neighbours": 2, "J_meV": 0.2}, {"pair": "V–V", "distance_Å": 5.42, "neighbours": 2, "J_meV": 0.21}, {"pair": "V–V", "distance_Å": 7.31, "neighbours": 2, "J_meV": 0.12}, {"pair": "V–V", "distance_Å": 7.56, "neighbours": 2, "J_meV": -0.03}, {"pair": "V–V", "distance_Å": 8.91, "neighbours": 2, "J_meV": 0.0}, {"pair": "V–V", "distance_Å": 9.05, "neighbours": 2, "J_meV": 0.0}]}, "ground_state": {"method": "r²SCAN+U", "program": "dft", "energy_above_hull_meV_per_atom": 69, "magnetic_order": "ferromagnetic", "kind_of_order_is_decided_in_this_method": false}, "notes_on_the_results": {"notes": ["They are fitted to E = −Σ J e·e over pairs of unit vectors, so a positive J favours parallel spins. There are 6 couplings, out to 9.0 Å, which take in those of longer bonds. The fit has no separate term for one bond within that reach, at 7.44 Å, so its coupling is either missing or taken in by others. The fit misses the energies by 0.00 meV per spin, where those energies span 0.89 meV per spin. One of the orders lies 0.07 meV per spin below the calculated order.", "All of one atom's couplings add up to: V +1.00 meV.", "Cooled in UppASD, the model ends in another collinear order, 0.07 meV per spin below this order. That gain is 12.5% of the cooled state's energy. In that state the V–V pairs at 7.56 Å that are parallel in this order have a mean cosine of −1.00, and the V–V pairs at 8.91 Å that are parallel in this order have a mean cosine of −1.00.", "In a classical Monte Carlo (UppASD) the cooled state orders at 2.9 K, against 4.4 K in mean field. Since that state isn't the collinear order that was calculated, neither of its temperatures is given as a value.", "The remaining notes are on the crystal's structure and ground state.", "The magnetic order is undecided, since the lowest states are too close to rank with confidence."]}, "run_times": {"this_property": ["r²SCAN+U single point, 14 runs (34 atoms, spin-polarised): from 20 s (30 k-points) to 37 s (36 k-points) on 16 vCPUs (AMD EPYC), summing to 6.2 min.", "UppASD, classical Heisenberg Monte Carlo temperature scan with the model's ground state (1 spin and 6 couplings per cell, supercells of some thousands of spins): 34 s on 16 vCPUs (AMD EPYC).", "Together these used 1.8 vCPU-hours."]}}